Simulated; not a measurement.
{"formula": "Mn3Co4As", "space_group": "I4/mmm", "property": "magnetic moments under pressure", "method": {"name": "r²SCAN, from cells of slightly less and more volume with the shape and atoms relaxed, at 0 K", "program": "dft", "known_error": "In our tests of r²SCAN on three strongly magnetic metals, the net moment's fall with pressure was within 12% of the measured one in two of them, but three times too small in YFe₂, and in 29 crystals whose d ln m/d ln V was 1 or more, another meta-GGA found no magnetic order in half, and typically differed by a factor of two in the rest."}, "notes": ["r²SCAN can give V, Cr or Mn moments that are too large, or that the real metal lacks, and may then make it far too soft. In one test, on ten metals in which a third or more of the atoms were of those elements and had at least 1 μB, three bulk moduli were 24 to 43% below the measured ones, and the rest within 18%.", "The remaining notes are on the crystal's structure and ground state.", "r²SCAN puts the magnetic metals Cr, Fe and Co too low in energy beside many of their compounds, so one that has been made can seem unstable, most of all where that element is among its competing phases.", "r²SCAN can give a metal moments that are too large, or that the real one lacks, and can choose the wrong order.", "r²SCAN's large moments on Mn made several metals' volumes over 5% too large in our tests."], "values": {"log_moment_slope_with_log_volume": 0.22, "hydrostatic_bulk_modulus_GPa": 204}, "structure": {"cell": {"a": 4.03, "c": 11.442}, "sites": [["Mn", "2a", 0, 0, 0], ["Mn", "4e", 0, 0, 0.2509], ["Co", "8g", 0, 0.5, 0.1235], ["As", "2b", 0, 0, 0.5]], "relaxed_in": "r²SCAN", "starting_structure": "a guess, made by putting other elements into another crystal's structure, and relaxing or resizing it with learned potentials"}, "ground_state": {"method": "r²SCAN", "program": "dft", "energy_above_hull_meV_per_atom": 33, "magnetic_order": "ferromagnetic"}, "notes_on_the_results": {"notes": ["With 2% less and more volume (steps of 0.02 in ln V), and the shape and atoms relaxed, in the same magnetic order, the pressure changes by +4.28 and −3.87 GPa, which is a bulk modulus of 204 GPa. Each 1% of volume changes a by 0.32% and c by 0.35%.", "The integral of the spin density's size, which is 1.94 μB per atom, changes by −0.43% when squeezed and by +0.46% when stretched, so d ln m/d ln V is 0.22. The net moment changes by −0.001 and +0.004 μB per formula unit."]}, "run_times": {"this_property": ["r²SCAN relaxation in a fixed cell, 5 runs (8 atoms, 864 k-points, spin-polarised): from 7 s (1 step) to 15 s (3 steps) on 16 vCPUs (AMD EPYC), summing to 63 s."]}}